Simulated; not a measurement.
{"formula": "C10H14N2O4Se", "space_group": "P2_1", "property": "electric field gradients and quadrupole couplings", "method": {"name": "r²SCAN+rVV10", "program": "dft", "known_error": "In our tests on 74 crystals, 83 quadrupole couplings of various elements lay typically 10% from the measured ones, and within 25% four times in five, though small ones can be far off."}, "notes": ["The gradients are for atoms at rest. Vzz is the tensor's principal value of largest size. A coupling is the size of eQVzz/h, for the isotope's tabulated quadrupole moment Q (Stone, IAEA, INDC(NDS)-0833, 2021). A site's number counts its element's sites in the structure's order.", "Our tests had no ²H, and no ¹⁴N in a molecule. Where water or a CH₃, NH₃ or NH₄ group turns, a measured coupling is an average, and can be far smaller.", "The remaining notes are on the crystal's structure and ground state.", "In a crystal of molecules, the gap in r²SCAN+rVV10 was typically 35 to 45% narrower than by G₀W₀ in our tests."], "caution": "Some of these results are doubtful; see the notes after them.", "structure": {"cell": {"a": 9.231, "b": 5.055, "c": 11.83, "beta": 90.4}, "sites": [["C", "2a", 0.0093, 0, 0.2292], ["C", "2a", 0.0873, 0.7765, 0.3982], ["C", "2a", 0.1255, 0.1642, 0.2274], ["C", "2a", 0.1542, 0.3569, 0.1344], ["C", "2a", 0.1472, 0.162, 0.6814], ["C", "2a", 0.2283, 0.1454, 0.3193], ["C", "2a", 0.27, 0.3244, 0.6314], ["C", "2a", 0.4101, 0.1785, 0.6526], ["C", "2a", 0.4227, 0.1223, 0.7796], ["C", "2a", 0.486, 0.3547, 0.8431], ["H", "2a", 0.0634, 0.3646, 0.0749], ["H", "2a", 0.0741, 0.5051, 0.8358], ["H", "2a", 0.1216, -0.0115, 0.6307], ["H", "2a", 0.1739, 0.5554, 0.1676], ["H", "2a", 0.2507, 0.3011, 0.0867], ["H", "2a", 0.2512, 0.3585, 0.5416], ["H", "2a", 0.2767, 0.9259, 0.4614], ["H", "2a", 0.2738, 0.5189, 0.6719], ["H", "2a", 0.4036, 0.8884, 0.1878], ["H", "2a", 0.4217, 0.5335, 0.8275], ["H", "2a", 0.4898, 0.9478, 0.7939], ["H", "2a", 0.4991, 0.8514, 0.6003], ["H", "2a", 0.5026, 0.3007, 0.627], ["H", "2a", 0.4975, 0.4708, 0.9989], ["O", "2a", 0.0724, 0.6115, 0.4719], ["O", "2a", 0.3341, 0.2938, 0.3308], ["O", "2a", 0.4066, 0.9416, 0.5873], ["O", "2a", 0.49, 0.299, 0.9607], ["N", "2a", 0.012, 0.312, 0.6896], ["N", "2a", 0.2049, 0.9434, 0.3951], ["Se", "2a", 0.2242, 0.0354, 0.8298]], "relaxed_in": "r²SCAN+rVV10", "starting_structure": "a measured one from the Crystallography Open Database"}, "values": {"sites": {"C1": {"Vzz_1e21_V_per_m2": -3.36, "asymmetry": 0.59}, "C2": {"Vzz_1e21_V_per_m2": 2.04, "asymmetry": 0.96}, "C3": {"Vzz_1e21_V_per_m2": 1.07, "asymmetry": 0.63}, "C4": {"Vzz_1e21_V_per_m2": 1.02, "asymmetry": 0.06}, "C5": {"Vzz_1e21_V_per_m2": -3.49, "asymmetry": 0.77}, "C6": {"Vzz_1e21_V_per_m2": 3.17, "asymmetry": 0.89}, "C7": {"Vzz_1e21_V_per_m2": 1.26, "asymmetry": 0.61}, "C8": {"Vzz_1e21_V_per_m2": 3.34, "asymmetry": 0.37}, "C9": {"Vzz_1e21_V_per_m2": 2.84, "asymmetry": 0.16}, "C10": {"Vzz_1e21_V_per_m2": 3.56, "asymmetry": 0.25}, "H1": {"Vzz_1e21_V_per_m2": 2.82, "asymmetry": 0.04, "isotope": "2H", "quadrupole_coupling_size_MHz": 0.195, "highest_NQR_line_MHz": 0.148}, "H2": {"Vzz_1e21_V_per_m2": 2.74, "asymmetry": 0.09, "isotope": "2H", "quadrupole_coupling_size_MHz": 0.189, "highest_NQR_line_MHz": 0.146}, "H3": {"Vzz_1e21_V_per_m2": 2.64, "asymmetry": 0.05, "isotope": "2H", "quadrupole_coupling_size_MHz": 0.183, "highest_NQR_line_MHz": 0.139}, "H4": {"Vzz_1e21_V_per_m2": 2.81, "asymmetry": 0.03, "isotope": "2H", "quadrupole_coupling_size_MHz": 0.194, "highest_NQR_line_MHz": 0.147}, "H5": {"Vzz_1e21_V_per_m2": 2.72, "asymmetry": 0.03, "isotope": "2H", "quadrupole_coupling_size_MHz": 0.188, "highest_NQR_line_MHz": 0.142}, "H6": {"Vzz_1e21_V_per_m2": 2.71, "asymmetry": 0.03, "isotope": "2H", "quadrupole_coupling_size_MHz": 0.188, "highest_NQR_line_MHz": 0.142}, "H7": {"Vzz_1e21_V_per_m2": 2.86, "asymmetry": 0.16, "isotope": "2H", "quadrupole_coupling_size_MHz": 0.198, "highest_NQR_line_MHz": 0.156}, "H8": {"Vzz_1e21_V_per_m2": 2.66, "asymmetry": 0.04, "isotope": "2H", "quadrupole_coupling_size_MHz": 0.184, "highest_NQR_line_MHz": 0.14}, "H9": {"Vzz_1e21_V_per_m2": 2.64, "asymmetry": 0.07, "isotope": "2H", "quadrupole_coupling_size_MHz": 0.182, "highest_NQR_line_MHz": 0.14}, "H10": {"Vzz_1e21_V_per_m2": 2.61, "asymmetry": 0.07, "isotope": "2H", "quadrupole_coupling_size_MHz": 0.181, "highest_NQR_line_MHz": 0.139}, "H11": {"Vzz_1e21_V_per_m2": 2.7, "asymmetry": 0.02, "isotope": "2H", "quadrupole_coupling_size_MHz": 0.186, "highest_NQR_line_MHz": 0.141}, "H12": {"Vzz_1e21_V_per_m2": 3.42, "asymmetry": 0.16, "isotope": "2H", "quadrupole_coupling_size_MHz": 0.237, "highest_NQR_line_MHz": 0.187}, "H13": {"Vzz_1e21_V_per_m2": 2.6, "asymmetry": 0.06, "isotope": "2H", "quadrupole_coupling_size_MHz": 0.18, "highest_NQR_line_MHz": 0.138}, "H14": {"Vzz_1e21_V_per_m2": 3.32, "asymmetry": 0.19, "isotope": "2H", "quadrupole_coupling_size_MHz": 0.229, "highest_NQR_line_MHz": 0.183}, "O1": {"Vzz_1e21_V_per_m2": -13.3, "asymmetry": 0.46, "isotope": "17O", "quadrupole_coupling_size_MHz": 8.26, "highest_NQR_line_MHz": 2.39}, "O2": {"Vzz_1e21_V_per_m2": -14.0, "asymmetry": 0.46, "isotope": "17O", "quadrupole_coupling_size_MHz": 8.66, "highest_NQR_line_MHz": 2.5}, "O3": {"Vzz_1e21_V_per_m2": -16.4, "asymmetry": 0.92, "isotope": "17O", "quadrupole_coupling_size_MHz": 10.1, "highest_NQR_line_MHz": 2.71}, "O4": {"Vzz_1e21_V_per_m2": -16.9, "asymmetry": 0.83, "isotope": "17O", "quadrupole_coupling_size_MHz": 10.5, "highest_NQR_line_MHz": 2.85}, "N1": {"Vzz_1e21_V_per_m2": -7.53, "asymmetry": 0.05, "Vzz_axis": "at 89° to its shortest bond (to C)", "isotope": "14N", "quadrupole_coupling_size_MHz": 3.72, "highest_NQR_line_MHz": 2.84}, "N2": {"Vzz_1e21_V_per_m2": -6.11, "asymmetry": 0.38, "Vzz_axis": "at 87° to the line to its nearest atom, an H", "isotope": "14N", "quadrupole_coupling_size_MHz": 3.02, "highest_NQR_line_MHz": 2.55}, "Se": {"Vzz_1e21_V_per_m2": -58.4, "asymmetry": 0.49}}}, "ground_state": {"method": "r²SCAN+rVV10", "program": "dft", "energy_above_hull_meV_per_atom": 175, "magnetic_order": "none"}, "notes_on_the_results": {"notes": ["By Löwdin's projections, N1's p orbital along the axis of Vzz holds 1.53 electrons, and the two across it 1.19 each on average; N2's p orbital along the axis of Vzz holds 1.56 electrons, and the two across it 1.25 each on average. These counts move charge from anions to cations, so they compare only between sites with like neighbours, and to about 0.03 electron. In our tests such counts followed large changes of a gradient, but not always those of about 10%.", "Where the asymmetry is near 1, Vzz's sign and axis say little.", "The remaining notes are on the crystal's structure and ground state.", "Its volume ends 6% smaller than in the measured structure from which it began. The calculation leaves out thermal and zero-point expansion."]}, "run_times": {"this_property": ["r²SCAN+rVV10 single point with electric field gradients (62 atoms, 72 k-points): 16 s on 16 vCPUs (AMD EPYC).", "r²SCAN+rVV10 single point (62 atoms, 72 k-points): 23 s on 16 vCPUs (AMD EPYC).", "Together these used 10 vCPU-minutes."]}}